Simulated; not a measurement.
{"material": "amorphous SiO₂/largely crystalline HfO₂ with an oxide layer of 50% Dy and 50% Sm", "family": "dipole layers between amorphous silica and largely crystalline hafnia", "design": {"dopant": "Dy", "codopant": "Sm", "share": 50}, "added_cations_1e14_per_cm2": {"Dy": 3.63, "Sm": 3.63}, "method": "Learned potentials made this structure. NEP89 quenched the two films, and PET-MAD relaxed them, and then, with every mass set to 25 u, melted the middle of the stack at 5000 K, held it at 3200 K for 4.5 ps, cooled it to 1400 K in 9 ps and then to 100 K, and relaxed it. r²SCAN in our DFT code at 500 eV (PAW, Γ point, dipole correction) then relaxed it for up to 12 steps, towards 0.12 eV/Å. Atoms tagged 0 stayed where the potentials put them, and those tagged 2 moved as one body. The undoped stacks' and crystalline oxides' values were calculated beforehand in our DFT code, with the same PAW files. A threshold shift is the vacuum step of a blank, which is the same stack with a layer of HfO₂, less this stack's. The learned potential is poor for open 4f shells, so it melted Y in place of Dy, and only the DFT relaxation tells the two apart. There Dy is trivalent, with its 4f electrons held in the core, so their levels are left out of the gap. The learned potential is poor for open 4f shells, so it melted Y in place of Sm, and only the DFT relaxation tells the two apart. There Sm is trivalent, with its 4f electrons held in the core, so their levels are left out of the gap.", "check_against_measurements": "This method missed its check: for six elements, differences between mean shifts were 0.32 V off, where 0.25 was allowed and predicting no change gives 0.44. That supports a large change's direction, and not its size. The other quantities are unchecked. Measured with Dy alone, in other stacks: about −0.25 V from a 1 nm cap, of which an unknown share reached the interface (Van Elshocht et al., Journal of Vacuum Science and Technology B 27, 209, 2009). No measured shift was compared for Sm.", "limits": "There is no silicon channel, gate metal or fixed charge, and the layer was put at the interface by hand. The potentials have no explicit long-range electrostatics. PET-MAD's energies favour large dipoles more than r²SCAN's do, so it probably exaggerates differences between layers. The slab's free faces can set its gap. The melt's height is fixed by an assumed volume for each oxide, which the added thickness mostly repeats.", "note": "This is one small glass. Its step scatters from glass to glass by 0.6 to 1.2 V, depending on the layer, so only the mean of many is a prediction. A state's shares are as our DFT code divides it among the atoms, and another division would give other shares.", "caution": "Some of these results are doubtful; see the notes after them.", "zero_of_the_shifts": "The blank only adds HfO₂ to HfO₂, which should shift nothing, yet its vacuum step lies 0.26 ± 0.05 V from that of the stack with no layer, for an unknown cause. So the zero of these shifts is unsure by about that much, and those from the blank were mostly more negative than the measured ones.", "threshold_shift_of_all_cells_V": {"mean": -0.524, "standard_error": 0.077, "cells": 128, "mean_from_the_stack_with_no_layer": -0.259}, "r2SCAN": {"vacuum_step_hafnia_less_silica_eV": -1.408, "slab_gap_eV": 3.913, "highest_filled_state_shares": {"O": 0.94, "Si": 0.0, "Hf": 0.04, "Dy": 0.01, "Sm": 0.0}, "lowest_empty_state_shares": {"O": 0.47, "Si": 0.01, "Hf": 0.4, "Dy": 0.07, "Sm": 0.05}, "threshold_shift_V": 0.142, "largest_force_left_eV_per_angstrom": 0.06, "dopants": {"Dy": {"effective_coordination_number": 5.82, "oxygen_bond_angstrom": 2.275, "share_of_its_oxygens_on_Si": 0.42, "share_of_its_oxygens_on_Hf": 0.58}, "Sm": {"effective_coordination_number": 5.2, "oxygen_bond_angstrom": 2.339, "share_of_its_oxygens_on_Si": 0.7, "share_of_its_oxygens_on_Hf": 0.4}}, "Si_O_Si_bridges": 40, "oxygens_on_one_Si": 16, "O_O_bonds": 0}, "structure_from_the_learned_potentials": {"cell_angstrom": [10.5, 10.5, 29.0], "elements": "O O Si O O O O O O Si Si O Si Si Si O O O Si O O O Si O O O Si Si O O Si O O O Si O Si O O Si O O O O O Si O Si O Si Si O O Si Si Si O O O O O Si O O O O Si Si O O O O Hf O O Hf Hf O O Hf O O O Hf O O O O O O O O O Hf O O O Hf Hf O O Hf O Hf O O Hf O Hf O Hf O O O Hf O Hf Hf O O O O O Hf Hf O Hf Hf Hf Hf O O O O O O Hf O O O O Hf O O O O Dy O Sm Sm Sm O Dy Dy O O O O O O Sm O O Dy", "tags": "01111011100000101111101111100001011011100010001001100011011011101101010121122121111122211211222211222111122221212111122222112112111111221122222211111111111111111111", "positions_angstrom": [[4.499, 5.243, 7.933], [2.296, 2.87, 9.29], [7.698, 5.573, 12.816], [4.223, 9.167, 14.481], [1.243, 0.6, 10.779], [5.368, 9.921, 7.763], [6.168, 6.352, 9.638], [0.359, 6.522, 11.06], [7.922, 5.367, 11.22], [0.792, 3.009, 8.584], [7.914, 2.068, 6.309], [8.447, 5.785, 8.443], [2.76, 0.124, 5.569], [0.438, 2.083, 5.799], [7.77, 6.276, 9.858], [2.792, 8.955, 5.156], [2.138, 8.788, 11.842], [0.554, 8.81, 9.755], [1.012, 8.877, 13.044], [9.368, 8.46, 15.207], [0.909, 7.406, 13.826], [0.823, 3.657, 5.414], [1.829, 9.632, 10.379], [6.088, 0.871, 9.768], [5.021, 10.154, 12.048], [10.272, 2.622, 9.788], [3.411, 3.108, 10.413], [3.788, 9.513, 7.957], [1.086, 4.467, 7.865], [6.609, 2.054, 5.304], [2.963, 7.455, 5.986], [8.573, 7.674, 10.205], [4.731, 3.863, 5.679], [10.188, 5.826, 15.478], [4.725, 5.578, 9.501], [4.02, 1.155, 5.15], [4.991, 5.508, 14.053], [6.888, 9.511, 13.75], [5.138, 0.969, 14.395], [8.201, 5.135, 6.986], [9.337, 1.757, 5.556], [6.716, 5.608, 6.417], [2.61, 3.831, 11.695], [8.079, 3.522, 7.013], [2.84, 0.066, 7.188], [6.01, 0.874, 8.179], [7.922, 4.159, 13.635], [5.057, 2.26, 5.837], [9.622, 5.495, 6.215], [10.456, 1.602, 11.091], [5.398, 1.009, 11.223], [3.342, 8.028, 7.464], [1.396, 0.926, 5.109], [5.08, 5.308, 6.404], [1.803, 3.171, 12.981], [9.86, 7.093, 14.518], [7.493, 1.018, 7.5], [1.239, 4.518, 13.717], [6.229, 6.178, 13.193], [1.676, 6.366, 6.003], [3.578, 6.372, 10.265], [5.376, 9.988, 13.653], [9.166, 0.838, 11.579], [4.261, 6.503, 5.606], [3.189, 9.626, 9.508], [10.077, 8.806, 12.177], [0.707, 5.04, 6.353], [10.106, 7.874, 10.723], [0.707, 1.94, 7.381], [4.693, 4.043, 10.116], [5.08, 1.998, 7.45], [3.961, 1.718, 10.981], [9.086, 4.787, 22.352], [5.612, 0.277, 19.758], [6.203, 2.919, 16.031], [3.834, 2.2, 23.458], [7.334, 2.201, 23.46], [3.538, 6.204, 13.82], [5.583, 6.149, 23.833], [1.915, 8.812, 18.219], [2.076, 10.218, 20.103], [7.842, 0.251, 17.975], [7.158, 2.719, 18.528], [7.671, 1.799, 16.662], [0.33, 8.924, 22.076], [9.087, 3.345, 23.882], [3.834, 8.923, 22.073], [5.617, 7.758, 20.45], [1.83, 3.812, 16.41], [3.838, 6.201, 21.874], [2.143, 7.51, 19.828], [0.135, 7.597, 18.333], [7.328, 8.922, 22.075], [9.079, 10.036, 22.359], [7.332, 6.203, 21.874], [9.08, 0.901, 23.832], [2.153, 4.981, 20.212], [0.308, 0.787, 19.729], [5.582, 10.039, 22.362], [7.339, 3.673, 22.066], [2.083, 3.342, 23.876], [9.032, 3.962, 18.585], [5.522, 5.043, 20.165], [7.127, 6.349, 19.768], [7.862, 8.086, 19.073], [0.334, 6.204, 21.873], [5.587, 4.789, 22.351], [5.583, 0.904, 23.839], [0.331, 7.446, 23.462], [4.096, 2.795, 18.456], [3.833, 7.447, 23.462], [3.993, 8.582, 18.534], [9.078, 8.591, 23.887], [0.357, 4.764, 18.392], [0.544, 6.242, 19.776], [9.367, 2.311, 19.745], [6.016, 8.953, 18.767], [0.332, 2.2, 23.456], [2.082, 6.147, 23.829], [3.836, 3.671, 22.064], [2.082, 0.9, 23.829], [0.33, 0.952, 21.873], [9.044, 10.312, 20.286], [7.588, 1.184, 19.794], [7.329, 7.447, 23.463], [8.239, 1.601, 14.699], [2.285, 3.873, 18.325], [2.082, 10.034, 22.357], [6.329, 2.61, 13.936], [4.026, 6.635, 19.721], [5.626, 6.743, 18.232], [9.064, 5.318, 20.227], [9.237, 3.03, 16.748], [3.025, 0.242, 17.439], [3.84, 0.952, 21.875], [2.082, 8.59, 23.885], [3.557, 1.013, 19.188], [1.058, 10.116, 14.024], [7.33, 0.953, 21.876], [0.334, 3.672, 22.062], [5.579, 8.594, 23.891], [2.086, 4.786, 22.351], [9.083, 6.149, 23.831], [5.585, 3.347, 23.877], [7.63, 5.238, 18.082], [1.766, 2.135, 19.311], [2.283, 6.17, 11.899], [0.388, 2.538, 12.41], [2.015, 5.78, 15.586], [2.933, 0.446, 15.136], [8.78, 10.294, 13.419], [2.351, 7.871, 16.492], [9.067, 8.839, 17.441], [5.559, 4.452, 17.641], [5.21, 5.692, 15.657], [0.295, 10.197, 18.02], [4.962, 3.963, 13.621], [6.425, 1.85, 12.131], [2.508, 2.148, 13.943], [6.276, 9.002, 16.83], [9.85, 3.718, 14.729], [8.844, 6.585, 13.365], [3.434, 5.514, 17.936], [4.63, 7.768, 16.306]]}, "structure_after_r2SCAN": {"cell_angstrom": [10.5, 10.5, 29.0], "elements": "O O Si O O O O O O Si Si O Si Si Si O O O Si O O O Si O O O Si Si O O Si O O O Si O Si O O Si O O O O O Si O Si O Si Si O O Si Si Si O O O O O Si O O O O Si Si O O O O Hf O O Hf Hf O O Hf O O O Hf O O O O O O O O O Hf O O O Hf Hf O O Hf O Hf O O Hf O Hf O Hf O O O Hf O Hf Hf O O O O O Hf Hf O Hf Hf Hf Hf O O O O O O Hf O O O O Hf O O O O Dy O Sm Sm Sm O Dy Dy O O O O O O Sm O O Dy", "tags": "01111011100000101111101111100001011011100010001001100011011011101101010121122121111122211211222211222111122221212111122222112112111111221122222211111111111111111111", "positions_angstrom": [[4.499, 5.243, 7.933], [2.315, 2.87, 9.253], [7.596, 5.68, 12.681], [4.173, 9.214, 14.348], [1.25, 0.652, 10.74], [5.368, 9.921, 7.763], [6.156, 6.445, 9.579], [0.346, 6.562, 10.981], [7.934, 5.436, 11.122], [0.792, 3.009, 8.584], [7.914, 2.068, 6.309], [8.447, 5.785, 8.443], [2.76, 0.124, 5.569], [0.438, 2.083, 5.799], [7.756, 6.36, 9.791], [2.792, 8.955, 5.156], [2.114, 8.844, 11.811], [0.58, 8.856, 9.683], [0.95, 8.938, 12.972], [9.334, 8.525, 15.136], [0.832, 7.47, 13.753], [0.823, 3.657, 5.414], [1.83, 9.678, 10.348], [6.11, 0.894, 9.754], [5.009, 10.189, 11.964], [10.268, 2.688, 9.776], [3.433, 3.161, 10.361], [3.788, 9.513, 7.957], [1.086, 4.467, 7.865], [6.609, 2.054, 5.304], [2.963, 7.455, 5.986], [8.575, 7.753, 10.101], [4.731, 3.863, 5.679], [10.126, 5.882, 15.376], [4.731, 5.633, 9.487], [4.02, 1.155, 5.15], [4.977, 5.638, 13.933], [6.815, 9.435, 13.667], [5.142, 1.007, 14.305], [8.201, 5.135, 6.986], [9.337, 1.757, 5.556], [6.716, 5.608, 6.417], [2.607, 3.897, 11.609], [8.079, 3.522, 7.013], [2.84, 0.066, 7.188], [6.01, 0.874, 8.179], [7.748, 4.257, 13.476], [5.057, 2.26, 5.837], [9.622, 5.495, 6.215], [10.465, 1.649, 11.047], [5.404, 1.052, 11.189], [3.342, 8.028, 7.464], [1.396, 0.926, 5.109], [5.08, 5.308, 6.404], [1.844, 3.235, 12.911], [9.782, 7.15, 14.438], [7.493, 1.018, 7.5], [1.297, 4.606, 13.615], [6.111, 6.28, 12.92], [1.676, 6.366, 6.003], [3.58, 6.42, 10.246], [5.343, 10.015, 13.564], [9.149, 0.909, 11.462], [4.261, 6.503, 5.606], [3.205, 9.658, 9.502], [10.051, 8.843, 12.066], [0.707, 5.04, 6.353], [10.109, 7.92, 10.63], [0.707, 1.94, 7.381], [4.723, 4.1, 10.104], [5.08, 1.998, 7.45], [3.983, 1.784, 10.953], [9.338, 5.094, 22.128], [5.862, 0.516, 19.656], [6.242, 3.082, 15.914], [4.086, 2.507, 23.234], [7.586, 2.508, 23.236], [3.522, 6.348, 13.796], [5.835, 6.456, 23.609], [2.187, 9.137, 18.146], [2.3, 10.51, 19.963], [7.961, 0.442, 17.808], [7.374, 2.977, 18.346], [7.733, 1.997, 16.523], [0.582, 9.23, 21.852], [9.339, 3.651, 23.658], [4.086, 9.229, 21.849], [5.893, 8.026, 20.217], [2.21, 3.908, 16.315], [4.09, 6.508, 21.65], [2.371, 7.786, 19.708], [0.386, 7.909, 18.184], [7.58, 9.228, 21.851], [9.331, 10.342, 22.135], [7.584, 6.509, 21.65], [9.332, 1.208, 23.608], [2.39, 5.266, 20.014], [0.562, 1.126, 19.527], [5.834, 10.346, 22.138], [7.591, 3.979, 21.842], [2.335, 3.649, 23.652], [9.313, 4.237, 18.282], [5.778, 5.33, 19.941], [7.384, 6.626, 19.523], [8.085, 8.352, 18.773], [0.586, 6.51, 21.649], [5.839, 5.096, 22.127], [5.835, 1.211, 23.614], [0.583, 7.753, 23.238], [4.396, 3.1, 18.414], [4.085, 7.754, 23.238], [4.213, 8.75, 18.378], [9.33, 8.897, 23.663], [0.64, 5.077, 18.097], [0.791, 6.51, 19.564], [9.613, 2.608, 19.486], [6.241, 9.24, 18.507], [0.584, 2.506, 23.232], [2.334, 6.454, 23.605], [4.088, 3.978, 21.84], [2.334, 1.207, 23.605], [0.582, 1.259, 21.649], [9.312, 10.605, 20.054], [7.836, 1.459, 19.602], [7.581, 7.753, 23.239], [8.204, 1.755, 14.557], [2.604, 4.116, 18.198], [2.334, 10.341, 22.133], [6.219, 2.709, 13.854], [4.274, 6.929, 19.528], [5.9, 7.008, 17.998], [9.326, 5.579, 19.979], [9.374, 3.151, 16.526], [3.311, 0.508, 17.496], [4.092, 1.259, 21.651], [2.334, 8.897, 23.661], [3.844, 1.349, 19.197], [0.928, 10.184, 13.942], [7.582, 1.259, 21.652], [0.586, 3.979, 21.838], [5.831, 8.9, 23.667], [2.338, 5.093, 22.127], [9.335, 6.456, 23.607], [5.837, 3.653, 23.653], [7.877, 5.476, 17.838], [2.041, 2.465, 19.266], [2.259, 6.221, 11.868], [0.393, 2.605, 12.362], [1.986, 5.96, 15.578], [2.9, 0.455, 15.155], [8.705, 10.356, 13.329], [2.488, 8.318, 16.344], [9.392, 9.158, 17.288], [5.789, 4.724, 17.458], [5.426, 5.87, 15.473], [0.575, 10.556, 17.805], [4.867, 4.074, 13.544], [6.453, 1.865, 12.094], [2.524, 2.178, 13.839], [6.209, 9.379, 16.586], [9.757, 3.764, 14.382], [8.747, 6.653, 13.298], [3.644, 5.843, 17.724], [4.729, 7.908, 16.174]]}, "notes_on_the_results": {"known_limit": "Where our DFT code holds a lanthanide's 4f shell in the core, it uses pslibrary's PAW files with an added f projector. That projector was set by agreement with VASP, so a repeat in VASP isn't wholly independent. "}, "run_times": ["melt and quench of 2 cells with the learned potential PET-MAD, 64 runs (164 atoms): 3,714 to 6,602 s each on 4 vCPUs (AMD EPYC).", "r²SCAN relaxation in our DFT code, 128 runs (164 atoms): 125 to 1,239 s each on 16 vCPUs (AMD EPYC, Intel Xeon).", "HSE06 single point in our DFT code, 4 runs (164 atoms): 522 to 854 s each on 16 vCPUs (AMD EPYC, Intel Xeon)."]}